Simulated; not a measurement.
{"formula": "LiB6C", "space_group": "Amm2", "property": "Seebeck coefficient against doping and temperature", "of": {"carriers": "holes"}, "method": {"name": "Boltzmann equation at a constant relaxation time, on r²SCAN's bands with spin–orbit coupling", "program": "The DFT code and BoltzTraP2 26.3.1", "known_error": "In our only tests with gaps over 1 eV in r²SCAN, on three oxides and TiCoSb, whose gaps reach 2.2 eV, it fell short of all 14 measured coefficients, typically by a third."}, "notes": ["BoltzTraP2 interpolated the bands from 275 k-points that symmetry leaves distinct, and misses further points near the edges by about 1 meV.", "Each mass is that of one parabolic band with as many holes and the same conductivity or Seebeck coefficient.", "The values without an axis are for grains of all orientations side by side.", "While one sign of carrier conducts, the coefficient depends on how the relaxation time changes with energy, and not on its length. The second set of values has scattering in proportion to the density of states, which in doped crystals missed measurements by more, nearly always falling short, and sometimes had the wrong sign.", "Doping only moves the Fermi level in the static crystal's bands, which is crude at 10²¹ per cm³. Phonon drag and polarons are left out, and whether the crystal can be so doped or so heated isn't calculated.", "The remaining notes are on the crystal's structure and ground state.", "The gap in r²SCAN is typically 20 to 30% too narrow, by our tests."], "caution": "Some of these results are doubtful; see the notes after them.", "values": {"net_doping_per_cm3": [1e+18, 1e+19, 1e+20, 1e+21], "seebeck_coefficient_microvolt_per_K": {"300 K": [511, 320, 152, 59], "600 K": [630, 433, 245, 113], "900 K": [709, 511, 318, 161]}, "seebeck_coefficient_with_scattering_by_density_of_states_microvolt_per_K": {"300 K": [384, 200, 88, 4], "600 K": [525, 330, 156, 27], "900 K": [599, 403, 214, 61]}, "seebeck_coefficient_by_axis_microvolt_per_K": {"a": {"300 K": [511, 320, 153, 60], "600 K": [633, 436, 248, 113], "900 K": [710, 512, 319, 159]}, "b": {"300 K": [455, 266, 113, 133], "600 K": [634, 440, 273, 209], "900 K": [788, 591, 405, 250]}, "c": {"300 K": [523, 331, 157, 47], "600 K": [628, 430, 239, 91], "900 K": [692, 494, 300, 135]}}, "conductivity_over_relaxation_time_1e18_per_ohm_m_s": {"300 K": [0.052, 0.51, 4.8, 37], "600 K": [0.045, 0.44, 4.3, 35], "900 K": [0.038, 0.38, 3.7, 32]}, "conductivity_over_relaxation_time_by_axis_1e18_per_ohm_m_s": {"a": {"300 K": [0.058, 0.57, 5.4, 44], "600 K": [0.051, 0.5, 4.9, 41], "900 K": [0.044, 0.44, 4.3, 37]}, "b": {"300 K": [0.018, 0.17, 1.1, 8.6], "600 K": [0.011, 0.11, 1.0, 12], "900 K": [0.012, 0.12, 1.2, 14]}, "c": {"300 K": [0.08, 0.8, 7.9, 59], "600 K": [0.072, 0.72, 7.0, 52], "900 K": [0.059, 0.59, 5.7, 45]}}, "undoped_seebeck_coefficient_microvolt_per_K": {"900 K": -288}, "undoped_seebeck_coefficient_with_scattering_by_density_of_states_microvolt_per_K": {"900 K": -808}, "undoped_seebeck_coefficient_by_axis_microvolt_per_K": {"a": {"900 K": -393}, "b": {"900 K": -492}, "c": {"900 K": -91}}, "undoped_conductivity_over_relaxation_time_1e18_per_ohm_m_s": {"900 K": 0.00054}, "undoped_conductivity_over_relaxation_time_by_axis_1e18_per_ohm_m_s": {"a": {"900 K": 0.00074}, "b": {"900 K": 0.00024}, "c": {"900 K": 0.00064}}, "undoped_carriers_of_each_sign_per_cm3": {"900 K": 4500000000000000.0}, "fermi_level_below_the_valence_band_top_eV": {"300 K": [-0.07, -0.01, 0.07, 0.25], "600 K": [-0.23, -0.11, 0.03, 0.22], "900 K": [-0.41, -0.23, -0.05, 0.18]}, "conductivity_mass_in_electron_masses": {"300 K": [0.54, 0.55, 0.59, 0.76], "600 K": [0.63, 0.64, 0.66, 0.8], "900 K": [0.74, 0.74, 0.75, 0.88]}, "seebeck_mass_in_electron_masses": {"300 K": [1.1, 1.2, 1.3, 2.0], "600 K": [1.4, 1.4, 1.5, 2.1], "900 K": [1.8, 1.8, 1.8, 2.3]}, "highest_power_factor_over_relaxation_time_1e10_W_per_m_K2_s": {"300 K": 13, "600 K": 45, "900 K": 83}, "doping_at_that_power_factor_per_cm3": {"300 K": 1e+21, "600 K": 1e+21, "900 K": 1e+21}, "seebeck_coefficient_at_that_power_factor_microvolt_per_K": {"300 K": 59, "600 K": 113, "900 K": 161}, "with_a_coefficient_of_at_least_100_microvolt_per_K": {"highest_power_factor_over_relaxation_time_1e10_W_per_m_K2_s": {"300 K": 11}, "doping_at_that_power_factor_per_cm3": {"300 K": 1e+20}, "seebeck_coefficient_at_that_power_factor_microvolt_per_K": {"300 K": 134}}, "gap_of_these_bands_eV": 1.51}, "structure": {"cell": {"a": 4.693, "b": 8.987, "c": 5.635}, "sites": [["Li", "4d", 0, 0.206, 0], ["B", "4c", 0.3171, 0, 0.0634], ["B", "4c", 0.3166, 0, 0.578], ["B", "4e", 0.5, 0.1694, 0.158], ["B", "4e", 0.5, 0.169, 0.4829], ["B", "8f", 0.1937, 0.0978, 0.3214], ["C", "4c", 0.146, 0, 0.8194]], "relaxed_in": "r²SCAN", "starting_structure": "a calculated one from the Materials Project"}, "ground_state": {"method": "r²SCAN", "program": "dft", "energy_above_hull_meV_per_atom": 0, "magnetic_order": "none"}, "notes_on_the_results": {"notes": ["The bands have a gap of 1.51 eV, against a gap of 1.51 eV without spin–orbit coupling.", "Within 0.3 eV of their top, the valence bands have maxima at the zone-boundary point k = (0, 1, 0) (one valley), at Γ (one valley, 0.04 eV lower) and at a point near k = (0.17, 0.5, 0.5) (4 valleys, 0.23 eV lower). Here k is in the reciprocal axes of the conventional cell. Valleys with a barrier of under 15 meV between them count as one.", "The undoped values hang on the gap, and the coefficient above all on the assumption that electrons and holes have the same relaxation time. At 900 K they hold only for a perfect crystal, since a real one's defects can outnumber so few carriers. At 900 K the coefficient can be tens of μV/K off, since the sums count no state over 18 kT from the Fermi level. At 300 and 600 K the gap is too wide for the sums to give them.", "The highest power factor is sought among the dopings of 10¹⁷ to 10²¹ per cm³ that give the coefficient the carriers' own sign, and leave the Fermi level within 0.5 eV of the gap. At 300, 600 and 900 K it is still rising at one of those limits. At 300 K its coefficient is under 100 μV/K in size, so the carriers' own conduction of heat would leave a poor thermoelectric."]}, "run_times": {"this_property": ["r²SCAN+SOC single point with band energies, 3 runs (16 atoms, 72 k-points): from 11 s (bands at 72 k-points) to 15 s (bands at 131 k-points) on 16 vCPUs (AMD EPYC), summing to 40 s.", "BoltzTraP2, band interpolation and Boltzmann transport (16 atoms, 6 bands, 275 irreducible k-points): 7 s on 4 vCPUs (Intel Xeon).", "BoltzTraP2, band interpolation and search for valleys (16 atoms, 6 bands, 275 irreducible k-points): 3 s on 4 vCPUs (Intel Xeon).", "Together these used 11 vCPU-minutes."]}}